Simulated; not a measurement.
{"formula": "PdPt14Sn", "space_group": "Amm2", "property": "plasma frequency and Fermi velocity", "method": {"name": "r²SCAN", "program": "The DFT code and BoltzTraP2 26.3.1", "known_error": "In our tests on 28 metals, its plasma frequencies missed the measured ones by 13% in the median and were mostly too high, most of all in the magnets Fe and FeSn, at 1.7 and 2.6 times the measured."}, "notes": ["BoltzTraP2 interpolated the bands from 7515 irreducible k-points. The sums over the Fermi surface are at 300 K, without spin–orbit coupling. The plasma frequency is Drude's, unscreened. All electrons are taken to have one mean free path λ, which isn't calculated. Correlations that make electrons heavier are left out."], "caution": "The crystal's structure or ground state is in some doubt; see the notes after the results.", "values": {"plasma_frequency_eV": 4.35, "rms_fermi_velocity_1e5_m_per_s": 2.67, "resistivity_times_mean_free_path_1e-16_ohm_m2": 8.1, "lowest_plasma_frequency_eV": 2.45, "highest_plasma_frequency_eV": 5.06, "resistivity_times_mean_free_path_along_best_axis_1e-16_ohm_m2": 6.32, "resistivity_times_mean_free_path_along_worst_axis_1e-16_ohm_m2": 17.5}, "structure": {"cell": {"a": 9.316, "b": 5.535, "c": 9.64}, "sites": [["Pd", "2a", 0, 0, 0], ["Pt", "2b", 0.5, 0, 0.1702], ["Pt", "2b", 0.5, 0, 0.6699], ["Pt", "4c", 0.2491, 0, 0.3345], ["Pt", "4c", 0.25, 0, 0.835], ["Pt", "4d", 0, 0.2492, 0.7505], ["Pt", "4e", 0.5, 0.2501, 0.42], ["Pt", "8f", 0.2496, 0.2494, 0.0851], ["Sn", "2a", 0, 0, 0.5012]], "relaxed_in": "r²SCAN", "starting_structure": "a calculated one from the Alexandria database"}, "ground_state": {"method": "r²SCAN", "program": "dft", "energy_above_hull_meV_per_atom": 41, "magnetic_order": "none"}, "notes_on_the_results": {"notes": ["The plasma frequency is 5.06 eV along b, 5.02 along c and 2.45 along a, with a root mean square of 4.35. On their own k-mesh, these sums have 1.58 states per eV and atom at the Fermi level.", "The resistivity times λ is 6.32 × 10⁻¹⁶ Ω m² along b, 6.45 along c and 17.5 along a, with a harmonic mean of 8.10.", "The remaining notes are on the crystal's structure and ground state.", "Started from a learned potential's guess instead, DFT relaxes the crystal into another form, with space group Cmmm and 15.70 Å³ per atom, which is 18 meV per atom lower, and which the energy above the hull doesn't count."]}, "run_times": {"this_property": ["r²SCAN single point with band energies, 28 runs (16 atoms, 180 k-points): from 30 s (bands at 65 k-points) to 3.5 min (bands at 578 k-points) on 16 vCPUs (Intel Xeon), summing to 60 min.", "BoltzTraP2, band interpolation and Boltzmann transport, 5 runs (16 atoms): from 6 s (22 bands, 154 irreducible k-points) to 70 s (22 bands, 2,778 irreducible k-points) on 4 vCPUs (AMD EPYC), summing to 1.9 min.", "BoltzTraP2, band interpolation and Boltzmann transport (16 atoms, 22 bands, 7,515 irreducible k-points): 3.5 min on 32 vCPUs (AMD EPYC).", "Together these used 18 vCPU-hours."]}}